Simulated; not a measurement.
{"formula": "BaBiO3", "space_group": "P2_1/c", "property": "lattice thermal conductivity", "of": {"temperature_K": 600}, "method": {"name": "the phonons' Boltzmann equation with three-phonon, four-phonon and isotope scattering, and wave-like tunnelling between branches, on forces from r²SCAN", "program": "The DFT code, phono3py 4.13 and FourPhonon 1.3, with our own scripts for the force constants", "known_error": "In our tests near 300 K, some in PBEsol, crystals that were too anharmonic for this method or had imaginary modes came out at 0.3 to 4 times the measured value."}, "notes": ["An element's sites are numbered in the order in which the structure lists them.", "Wavevectors q are in the reciprocal axes of the conventional cell.", "The vibrations are calculated without spin–orbit coupling, which can shift them with such heavy atoms."], "caution": "Some of these results are doubtful; see the notes after them.", "values": {"conductivity_W_per_m_K": null}, "structure": {"cell": {"a": 6.2, "b": 6.154, "c": 10.645, "beta": 125.31}, "sites": [["Ba", "4e", 0.243, 0.0103, 0.7491], ["Bi", "2a", 0, 0, 0], ["Bi", "2d", 0.5, 0, 0.5], ["O", "4e", 0.1871, 0.2455, 0.461], ["O", "4e", 0.2127, 0.7295, 0.4616], ["O", "4e", 0.3103, 0.0071, 0.2395]], "relaxed_in": "r²SCAN", "starting_structure": "a measured one from the Crystallography Open Database"}, "ground_state": {"method": "r²SCAN", "program": "dft", "energy_above_hull_meV_per_atom": 0, "magnetic_order": "none"}, "notes_on_the_results": {"notes": ["The conductivity isn't settled, since at 600 K the calculated widths of its phonons are on average 16.4% of their frequencies, counting none as over 100%, and we trust this perturbation theory only up to 8%. The fitted force constants give no imaginary phonon.", "The solution itself came to 0.92 W/(m K), as a mean over directions. That and the figures below may be far off, and count as no values. In our tests, crystals that were too anharmonic mostly came out at 0.4 to 0.9 times their measured conductivities, but CuI at 4 times. The force constants were fitted to the forces in 70 randomly displaced supercells, with Born charges found by perturbation theory with r²SCAN.", "By direction, the solution came to 0.99 W/(m K) along a, 0.88 along b and 0.90 along c.", "The heat capacity is 2.42 MJ/(m³ K). In displacements as large as classical thermal motion's, the cubic forces are 28% of the harmonic ones. The strongest bonds set that figure, which says little of a loosely held atom. Over all the modes, most of which carry little heat, the phonons' widths are on average 16.4% of their frequencies. Four-phonon collisions make 31% of the scattering of those that carry the heat.", "Half of the heat is carried by phonons below 99 cm⁻¹, and nine tenths below 409, in a spectrum that reaches 562. Half is carried by free paths of over 0.46 nm, in modes that hold 11% of the heat capacity. Half is carried by phonons that are faster than 1.9 km/s, and half by those that live longer than 0.36 ps. These medians follow whichever modes still carry the heat, so more scattering can raise them.", "By frequency, in steps of 50 cm⁻¹ from zero, the shares of the heat are 29, 22, 12, 3, 3, 5, 4, 10 and 8%, with 5% above 450. By branch, counted from the lowest at each wavevector, the first 6 carry 10, 14, 4, 7, 2 and 2%, and the other 54 together 61%.", "These are the 8 modes with the largest shares of the heat on this mesh of 405 wavevectors, each with its number of equivalent wavevectors, its frequency, speed and lifetime, and their joint share: branch 2 at q = (0, 0, 1/5), ×2, 19 cm⁻¹, 2.5 km/s, 12 ps, 2.7%; branch 2 at q = (1/9, 1/9, 0), ×4, 24 cm⁻¹, 2.5 km/s, 3.6 ps, 1.3%; branch 4 at q = (0, 0, 1/5), ×2, 39 cm⁻¹, 4.3 km/s, 1.7 ps, 1.1%; branch 2 at q = (0, 1/9, 1/5), ×4, 27 cm⁻¹, 2.7 km/s, 2.3 ps, 1.0%; branch 1 at q = (0, 1/9, 0), ×2, 13 cm⁻¹, 2.2 km/s, 6.2 ps, 0.9%; branch 1 at q = (1/9, 1/9, 0), ×4, 22 cm⁻¹, 2.3 km/s, 2.6 ps, 0.8%; branch 2 at q = (1/9, 1/9, −1/5), ×4, 24 cm⁻¹, 2.5 km/s, 2.1 ps, 0.8%; branch 4 at q = (0, 1/9, 1/5), ×4, 44 cm⁻¹, 3.7 km/s, 0.93 ps, 0.8%. The modes nearest Γ also stand for the longer waves that the mesh misses, so their shares, and those of the lowest frequencies, depend on the mesh. The four-phonon rates are sampled at random, so the lifetime and share of a mode that is scattered mostly that way can be far off.", "It would be 20% higher without four-phonon scattering, the same with one isotope of each element, and the same by relaxation times. Tunnelling between modes gives 65% of it, or 0.60 W/(m K), which is left out of the shares of the heat above. Our own correction for the longest sound waves, which phono3py's mesh samples poorly, gives 2% of the conductivity. In grains of 100 nm, whose walls scatter every phonon, it is 0.92 W/(m K), or 100% as much. Of the heat in those grains, tunnelling aside, half is carried below 101 cm⁻¹ and nine tenths below 410, and the lowest three branches carry 26%. With the bulk crystal's tunnelling, the conductivity within such a grain is 0.98 W/(m K) along a, 0.88 along b and 0.89 along c. Tunnelling isn't calculated again for the mean values without four-phonon scattering, with one isotope of each element and in grains, but is held at 0.60 W/(m K).", "By the fitted force constants, the lowest optical mode at Γ is 29 cm⁻¹, with 58% of its kinetic energy on Ba and 42% on O (20% on O2 and 19% on O1); and the lowest mode of the waves that double the cell, at q = (0, 0, 1/2), is 30 cm⁻¹, moving the atoms mostly along b, with 54% of its kinetic energy on Ba, 25% on O (13% on O2 and 11% on O1) and 22% on Bi (12% on Bi2). Under 40 cm⁻¹ the fit can be off by tens of cm⁻¹, and can hide a weak instability.", "At 600 K its phonons are strongly damped. Heat then also shifts their frequencies, which is left out, and can change the value by a third or more.", "A separate calculation of its harmonic spectrum, by frozen waves, found no imaginary mode at its own wavevectors.", "The remaining notes are on the crystal's structure and ground state.", "In r²SCAN, a gap as narrow as this crystal's is often half the real one, or less."]}, "run_times": {"this_property": ["Drawing of randomly displaced supercells: 2 s on 4 vCPUs (AMD EPYC).", "r²SCAN single point, 74 runs: from 23 s (60 atoms, 18 k-points) to 3.6 min (100 atoms, 48 k-points) on 16 vCPUs, summing to 65 min.", "r²SCAN DFPT permittivity and Born charges with their ground state (20 atoms, 72 k-points, 384-point k-mesh for the density and further k-points of its own for the field's response): 3.6 min on 16 vCPUs (AMD EPYC).", "phono3py and FourPhonon, phonon Boltzmann transport with three-phonon scattering and randomly sampled four-phonon processes, after a fit of force constants to given forces (20 atoms, 405 three-phonon q-points): 5.5 min on 16 vCPUs (Intel Xeon).", "Together these used 20 vCPU-hours."]}}